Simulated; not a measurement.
{"formula": "AgZn2Ga", "space_group": "R3m", "property": "electric field gradients and quadrupole couplings", "method": {"name": "r²SCAN", "program": "dft", "known_error": "In our tests on 74 crystals, 83 quadrupole couplings of various elements lay typically 10% from the measured ones, and within 25% four times in five, though small ones can be far off."}, "notes": ["The gradients are for atoms at rest. Vzz is the tensor's principal value of largest size. A coupling is the size of eQVzz/h, for the isotope's tabulated quadrupole moment Q (Stone, IAEA, INDC(NDS)-0833, 2021). A site's number counts its element's sites in the structure's order."], "caution": "Some of these results are doubtful; see the notes after them.", "values": {"sites": {"Ag": {"Vzz_1e21_V_per_m2": 1.36, "asymmetry": 0.0}, "Zn1": {"Vzz_1e21_V_per_m2": -2.91, "asymmetry": 0.0, "isotope": "67Zn", "quadrupole_coupling_size_MHz": 8.6, "highest_NQR_line_MHz": 2.58}, "Zn2": {"Vzz_1e21_V_per_m2": -2.85, "asymmetry": 0.0, "isotope": "67Zn", "quadrupole_coupling_size_MHz": 8.4, "highest_NQR_line_MHz": 2.52}, "Ga": {"Vzz_1e21_V_per_m2": -4.66, "asymmetry": 0.0, "Vzz_axis": "along c", "isotope": "69Ga", "quadrupole_coupling_size_MHz": 19.3, "highest_NQR_line_MHz": 9.64}}}, "structure": {"cell": {"a": 2.919, "c": 25.741}, "sites": [["Ag", "3a", 0, 0, 0], ["Zn", "3a", 0, 0, 0.25], ["Zn", "3a", 0, 0, 0.4174], ["Ga", "3a", 0, 0, 0.8337]], "relaxed_in": "r²SCAN", "starting_structure": "a calculated one from the Alexandria database"}, "ground_state": {"method": "r²SCAN", "program": "dft", "energy_above_hull_meV_per_atom": 67, "magnetic_order": "none"}, "notes_on_the_results": {"notes": ["By Löwdin's projections, Ga's p orbital along the axis of Vzz holds 1.15 electrons, and the two across it 0.73 each on average. These counts move charge from anions to cations, so they compare only between sites with like neighbours, and to about 0.03 electron. In our tests such counts followed large changes of a gradient, but not always those of about 10%.", "At Ag, Zn1 and Zn2, a coarser mesh of k-points may change the gradient by up to a quarter, or by 0.04 × 10²¹ V/m² where it is small."]}, "run_times": {"this_property": ["r²SCAN single point with electric field gradients (4 atoms, 21,296 k-points): 33 s on 16 vCPUs (AMD EPYC).", "r²SCAN single point with electric field gradients (4 atoms, 6,272 k-points): 45 s on 4 vCPUs (AMD EPYC).", "r²SCAN single point (4 atoms, 3,456 k-points): 29 s on 4 vCPUs (AMD EPYC).", "Together these used 14 vCPU-minutes."]}}